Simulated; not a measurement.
{"material": "amorphous Hf₄₃Ta₃₀Lu₂₇ oxide", "nominal_atomic_percent": {"Hf": 14.26, "Lu": 8.96, "O": 66.83, "Ta": 9.95}, "how_its_cells_were_made": "The learned potential PET-MAD-S 1.6 cooled 6 melts of about 99 atoms (starting temperature 4400 to 4500 K) at 96 to 99 K/ps, with its pressure corrected to DFT's, to 45% of their starting temperature, and then to 300 K in a few ps. VASP, in r²SCAN+rVV10 without spin, then relaxed each glass's atoms and volume at 0 K. Springs kept the hot anions from pairing. So fast a quench leaves more disorder than a real glass has, and the composition may really crystallise or unmix.", "cell": "Number 6 of 6. One cell's values scatter about the glass's.", "atoms_in_the_cell": {"Hf": 15, "Lu": 8, "O": 67, "Ta": 10}, "structure": {"method": "A learned potential's quench, last relaxed in r²SCAN+rVV10 by our DFT code.", "cubic_cell_side_angstrom": 10.759, "positions_angstrom": {"Hf": [[3.22, 0.67, 7.87], [0.18, 0.36, 6.5], [10.74, 0.46, 10.17], [5.45, 3.96, 1.31], [0.67, 5.41, 8.36], [7.17, 0.77, 2.92], [4.07, 0.66, 2.46], [3.17, 9.3, 4.78], [6.53, 6.85, 9.76], [8.92, 3.53, 2.29], [0.33, 5.4, 0.79], [2.39, 2.57, 10.51], [5.59, 2.26, 9.36], [4.26, 6.66, 6.63], [1.8, 8.63, 1.87]], "Lu": [[4.67, 7.11, 2.06], [9.9, 8.12, 9.85], [6.94, 8.79, 4.8], [6.05, 4.0, 4.53], [1.2, 1.9, 2.9], [10.14, 3.7, 5.73], [0.25, 7.35, 5.6], [8.15, 0.74, 7.87]], "O": [[2.22, 3.2, 4.34], [0.9, 5.65, 4.48], [4.49, 4.91, 2.93], [5.31, 6.96, 8.29], [7.8, 7.49, 6.23], [4.64, 2.64, 5.51], [4.86, 8.09, 5.37], [10.21, 3.09, 3.65], [3.8, 8.98, 2.9], [2.68, 0.38, 3.81], [6.9, 3.33, 10.71], [7.4, 9.71, 1.95], [5.95, 5.43, 6.2], [2.61, 6.74, 2.66], [6.99, 10.42, 6.34], [2.59, 6.56, 8.33], [1.56, 1.27, 9.11], [5.37, 10.73, 1.0], [8.47, 1.68, 1.84], [7.75, 8.48, 9.36], [6.99, 1.95, 4.72], [9.73, 5.51, 2.39], [1.33, 4.26, 6.82], [4.33, 3.45, 10.51], [7.7, 5.47, 8.7], [1.79, 9.99, 7.18], [1.24, 8.68, 3.93], [10.24, 9.35, 5.7], [2.45, 7.83, 6.21], [3.59, 2.88, 8.01], [5.71, 8.52, 0.01], [0.22, 10.04, 2.02], [5.35, 1.15, 7.66], [3.09, 2.19, 1.67], [5.51, 10.65, 4.0], [9.55, 3.96, 0.42], [9.56, 1.78, 6.55], [3.29, 8.06, 0.43], [9.84, 5.77, 6.64], [6.53, 7.22, 3.25], [9.21, 9.99, 0.03], [0.26, 7.58, 7.91], [2.73, 10.41, 1.05], [0.49, 7.39, 0.97], [1.9, 1.63, 6.44], [3.45, 5.12, 5.49], [1.48, 4.39, 10.02], [9.95, 3.9, 8.25], [4.0, 10.64, 6.07], [9.19, 7.89, 3.64], [1.53, 4.3, 2.05], [7.26, 4.68, 2.62], [10.2, 6.03, 9.82], [3.67, 9.45, 8.75], [9.24, 1.76, 9.67], [0.7, 1.83, 0.72], [3.95, 0.97, 9.85], [1.07, 9.25, 9.79], [5.65, 5.87, 0.55], [10.01, 10.5, 8.23], [8.18, 7.22, 0.75], [0.16, 0.65, 4.4], [8.11, 4.44, 5.35], [7.28, 2.79, 8.23], [5.64, 2.24, 2.5], [6.83, 0.52, 9.75], [8.4, 10.41, 4.08]], "Ta": [[1.98, 8.4, 8.27], [4.09, 9.72, 10.64], [7.3, 9.8, 0.08], [10.18, 9.81, 3.75], [2.88, 3.29, 6.23], [7.83, 5.75, 6.75], [8.22, 6.7, 2.5], [2.4, 5.07, 3.58], [5.67, 0.9, 5.74], [8.63, 3.51, 9.48]]}}, "density": {"method": "The volume that VASP's r²SCAN+rVV10 gave after the learned potential's quench.", "known_error": "It was 4% from the measured density (root mean square) in 45 oxide glasses and dense films.", "g_per_cm3": 9.28}, "thermal_conductivity": {"method": "Calculated by the harmonic theory of Allen and Feldman, in r²SCAN+rVV10 without spin, by our plane-wave PAW DFT code. That relaxed the cell's atoms again at its volume, to 0.003 eV/Å, and found its force constants by perturbation theory, at 500 eV and Γ. They were interpolated to 4×4×4 wavevectors, with the long-ranged forces of the Born charges. A mode's diffusivity sums its couplings to the others by the heat flux, and we gave that sum's delta function a Gaussian's standard deviation of 1.1 meV, which is four spacings of the lower half of the modes. The modes have Bose–Einstein statistics, and the structure is frozen at every temperature. Anharmonicity, the long free paths of sound waves, any electrons' heat and a film's interfaces are left out.", "known_error": "It usually reads low, and it failed its check on films. For about 55 bulk oxide glasses at room temperature, it gave a median 0.8 of the measured value, and 0.65 to 1.1 for eight in ten. About a quarter of those were measured as diffusivities, which we multiplied by our own heat capacities. For 19 oxide and nitride films the median was 0.8 too, but that range was 0.5 to 1.6, and it predicted the changes between one laboratory's films no better than assuming none. In–Zn and In–Ga–Zn oxides read 0.45 to 0.75, and no oxide of Hf or Zr could be checked. Other temperatures are nearly unchecked, and the cold values can be much lower still, as Si₃N₄'s was at 100 K.", "at_300_k_w_per_m_k": 0.799, "along_x_y_and_z_at_300_k_w_per_m_k": [0.825, 0.809, 0.763], "by_temperature_w_per_m_k": {"100 K": 0.389, "150 K": 0.535, "200 K": 0.65, "250 K": 0.736, "300 K": 0.799, "400 K": 0.879, "500 K": 0.924, "600 K": 0.951}}, "dielectric_response": {"method": "Perturbation theory in r²SCAN+rVV10 by our DFT code, on a shifted 2×2×2 mesh, with the ions' part from the harmonic modes at Γ. One soft mode can dominate that part in a cell.", "known_error": "These weren't themselves checked against measurements. In 356 oxide cells both constants were a median 2% above those of a method in VASP, whose static constant erred by about 25% against measured oxides. That one was 1.6 to 1.8 times too high for five of nine films with much La or Zr, and only 0.4 to 0.6 of the four highest measured constants, those of Nb₂O₅, SrTa₂O₆, LaLuO₃ and a bismuth borate.", "electronic_dielectric_constant": 4.4, "static_dielectric_constant": 20.1, "mean_born_charges_e": {"Hf": 5.08, "Lu": 3.91, "O": -2.47, "Ta": 5.82}}, "run_times": ["r²SCAN+rVV10 relaxation, perturbation theory with a field and Allen–Feldman sums in our DFT code (100 atoms): 713 s on 16 vCPUs (AMD EPYC)."]}